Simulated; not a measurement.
{"fragment": "Ir(cyclo[CCH2CH2CHCHCH2CH2CH])(EtCp)", "formula": "IrC15H20", "abbreviations": {"EtCp": "ethylcyclopentadienyl, C7H9"}, "face": "Ir(100)", "about": "Part of a network of reactions for the thermal atomic layer deposition of Ir on itself. The slab was cut from the crystal at rev-vdW-DF2's lattice (a = 3.859 Å), and is 7.7 Å thick, with its lowest 60% of atoms held. In rev-vdW-DF2 its surface energy is 22% above that of the lowest face that was tried, (111). In rev-vdW-DF2's tests of this slab with Cl, CO and an adatom, a finer k-mesh than the energies' moved an energy of adsorption by up to 0.009 eV (0.5%), a wider cell (where the site was the same) by 0.02 eV (0.9%), and more held layers by 0.06 eV (3.3%), where the percentages are of those energies' mean size. This face is as it was cut. A real clean Ir(100) takes on a denser, nearly hexagonal top layer, which many adsorbates undo, and which wasn't calculated.", "method": "Plane-wave PAW DFT. rev-vdW-DF2 made the structures and vibrations, from starts that learned potentials proposed, and r²SCAN+rVV10, optB88-vdW and RPBE are single points on those structures. optB88-vdW is close kin to rev-vdW-DF2, so their agreement shows little, and RPBE has no dispersion, so it binds large fragments too weakly. A star marks what is adsorbed. Each fragment is alone in its cell on a clean face, where a film that grows is crowded and rough. Energies are electronic, with no zero-point energy unless they say so. The slab is Ir125, with its lowest 75 atoms held, in a cell of 1.86 nm² by 27.5 Å, with a dipole correction. Its k-mesh is 2×2 shifted for structures and 3×3 shifted for energies, which are extrapolated from a Gaussian smearing of 0.2 eV. Each energy had a search for lower electronic states. rev-vdW-DF2's also tested for a magnet, and the other methods have spin only where it found one. Free molecules and solids were relaxed in rev-vdW-DF2 too, in cells and meshes of their own, and each method has one cutoff for them and the slab. Atoms count as bonded within 1.22 times the sum of their covalent radii plus 0.1 Å, and hollows of different stacking aren't told apart. Wavenumbers are with the slab held still, so by the reduced mass the stretch of a bond to one of its atoms is too low, by up to about half where that atom is much the lighter.", "search": "The learned potential PET-MAD relaxed 112 starts, which were made by docking it at random sites. It then tried 96 changes to the lowest. Another learned potential relaxed 144 more starts. DFT relaxed 4 of the proposed structures.", "known_errors": ["Against 9 binding energies of H, O and small molecules on Ru, Rh and Ir, derived from measurements, the mean absolute error was 0.33 eV (29% of the mean size) in rev-vdW-DF2, 0.49 (43%) in r²SCAN+rVV10, 0.33 (29%) in optB88-vdW and 0.29 (25%) in RPBE. In rev-vdW-DF2, all of them were too strong. RPBE's error is mostly that of NH₃ and two alkanes, which it binds too weakly or not at all. In rev-vdW-DF2, 7 differences between them of over 0.2 eV (0.61 on average) were 25% off, and 100% had the right sign. So rev-vdW-DF2 missed our pass mark (0.2 eV and 25%, with differences under 50% off and 85% right in sign). Trends between faces are barely tested. No measured case had a halogen, a precursor or a large ligand, or was on Mo or a compound.", "In all 26 whole reactions that were checked against tabulated enthalpies (of metal halides, carbonyls and RuO₄), all four methods put the way from the gaseous precursor to the film too far uphill, by a mean 1.6 to 1.9 eV a molecule (47% to 57% of the mean size). Their spread doesn't show this error, and how it's shared among the steps is unknown.", "A random 75 early fragments were searched again, about three times as hard and from another seed. In rev-vdW-DF2 that found a state over 0.1 eV lower (3% of a mean formation energy) in 6 of them, by at most 0.8 eV. The larger ones among them had had about 50 to 65 starts on PET-MAD, where later ones have 112."], "first_starts_that_became_something_else_on_PET-MAD": {"Ir(cyclo[CCH2CH2CHCHCH2CH2CH])(cyclo[C(CH2CH3)CHCCHCH])* + H*": 14, "Ir(cyclo[CCH2CH2CHCHCH2CH2CH])(cyclo[C(CH2CH3)CCHCHCH])* + H*": 9, "Ir(cyclo[CCCH2CH2CHCHCH2CH2])(EtCp)* + H*": 3, "Ir(cyclo[CCH2CH2CHCCH2CH2CH])(EtCp)* + H*": 1, "others": 11}, "formation_energy_eV": {"reaction": "Ir(solid) + 15 CH4(g) → Ir(cyclo[CCH2CH2CHCHCH2CH2CH])(EtCp)* + 20 H2(g)", "rev-vdW-DF2": 10.73, "r²SCAN+rVV10": 11.84, "optB88-vdW": 10.88, "RPBE": 16.58, "range": "5.85 eV, 47% of their mean size (1.11 eV without RPBE)", "signs": "agree"}, "in_rev-vdW-DF2": {"bonded": "Ir to 4 Ir; C to 1 Ir (×8)", "bonds_to_the_slab_Å": {"Ir1–Ir(s)": [2.52, 2.55, 2.71, 2.76], "C9–Ir(s)": [2.25], "C10–Ir(s)": [2.11], "C12–Ir(s)": [2.13], "C14–Ir(s)": [2.21], "C18–Ir(s)": [2.07], "C19–Ir(s)": [2.16], "C27–Ir(s)": [2.16], "C29–Ir(s)": [2.15]}, "own_bonds_Å": {"C2–C6": 1.52, "C6–C9": 1.52, "C9–C10": 1.51, "C10–C12": 1.5, "C12–C14": 1.5, "Ir1–C16": 2.05, "C9–C16": 1.5, "C14–C16": 1.51, "Ir1–C18": 2.1, "C18–C19": 1.48, "C19–C21": 1.52, "C21–C24": 1.55, "C24–C27": 1.53, "C27–C29": 1.5, "C29–C31": 1.52, "C18–C34": 1.52, "C31–C34": 1.54}, "bader_charge_e": -0.38, "bader_charges_e": {"Ir1": 0.2, "C2": 0.01, "C6": 0.05, "C9": -0.07, "C10": -0.1, "C12": -0.1, "C14": -0.09, "C16": -0.15, "C18": -0.23, "C19": -0.1, "C21": 0.04, "C24": 0.04, "C27": -0.1, "C29": -0.1, "C31": 0.05, "C34": 0.02}, "work_function_eV": {"clean": 5.81, "with_it": 4.51}, "d_band_centre_of_the_bonded_atoms_when_clean_eV": -2.03, "largest_move_of_a_slab_atom_Å": 0.21, "wavenumbers_cm-1": "83 90 96 111 113 124 146 151 169 170 172 197 213 234 241 257 285 301 343 361 375 394 397 416 501 511 524 560 571 602 621 644 665 729 730 756 764 783 795 821 833 834 874 883 894 914 923 927 947 949 952 957 991 1001 1006 1022 1023 1039 1078 1107 1124 1129 1143 1167 1175 1189 1201 1207 1216 1234 1242 1251 1256 1267 1269 1290 1309 1321 1328 1338 1357 1392 1402 1407 1410 1428 1428 1431 2777 2805 2830 2838 2858 2865 2869 2878 2888 2905 2909 2930 2931 2952 2960 2963 2972 2987 2997 3020", "poses_and_their_eV_above_it_on_the_structures_mesh": [["Ir to 4 Ir; C to 1 Ir (×8)", 0.0], ["Ir to 4 Ir; C to 1 Ir (×5)", 0.09], ["Ir to 4 Ir; C to 1 Ir (×4); C to 2 Ir", 0.5]], "structure_Å": "Ir1 0.00 0.00 1.80; C2 -1.05 -3.02 3.41; H3 -0.52 -3.35 2.51; H4 -0.45 -2.22 3.88; H5 -1.08 -3.87 4.12; C6 -2.47 -2.56 3.09; H7 -3.03 -3.38 2.61; H8 -3.01 -2.35 4.04; C9 -2.61 -1.31 2.25; C10 -4.02 -0.84 2.01; H11 -4.80 -1.35 2.60; C12 -4.04 0.66 2.01; H13 -4.81 1.15 2.62; C14 -2.62 1.10 2.18; H15 -2.47 2.06 2.70; C16 -1.84 -0.09 2.69; H17 -1.58 -0.09 3.77; C18 1.65 1.27 2.04; C19 3.11 1.03 2.06; H20 3.32 -0.06 2.15; C21 4.00 1.80 3.03; H22 5.04 1.56 2.74; H23 3.87 1.35 4.04; C24 3.87 3.34 3.17; H25 3.36 3.56 4.13; H26 4.90 3.72 3.29; C27 3.19 4.23 2.13; H28 3.61 5.25 2.29; C29 1.70 4.35 2.09; H30 1.43 5.42 2.20; C31 0.80 3.57 3.03; H32 -0.24 3.74 2.70; H33 0.87 4.03 4.04; C34 1.04 2.06 3.20; H35 0.05 1.62 3.47; H36 1.67 1.87 4.08; Ir(s) -1.71 1.35 0.19; Ir(s) -1.72 -1.45 0.19; Ir(s) 1.13 1.48 0.05; Ir(s) 1.08 -1.45 0.05; Ir(s) -4.40 -1.38 0.00; Ir(s) -4.40 1.32 0.02; Ir(s) 3.77 1.33 0.03; Ir(s) 3.79 4.09 0.07; Ir(s) 1.10 4.12 0.03"}, "notes_on_the_results": {"doubts": ["It has a ring that lies on the slab, and holds its Ir by only one carbon, so it's well on the way to splitting."]}, "run_times": ["a search for a fragment's poses with the learned potential PET-MAD (161 atoms): 2,265 s on 16 vCPUs (AMD EPYC).", "relaxations with a learned potential, and not DFT (161 atoms): 39 s on one shared H100.", "rev-vdW-DF2 relaxation of a slab, 5 runs (125 to 161 atoms): 186 to 700 s each on 16 vCPUs (AMD EPYC, Intel Xeon).", "a run of the DFT code that needed more memory, 3 runs (125 to 161 atoms): 302 to 365 s each on 16 vCPUs (AMD EPYC, Intel Xeon).", "rev-vdW-DF2 single point on a slab, with a search for lower electronic states, 3 runs (125 to 161 atoms): 544 to 1,316 s each on 32 vCPUs (AMD EPYC, Intel Xeon).", "r²SCAN+rVV10 single point on a slab, with a search for lower electronic states, 2 runs (125 to 161 atoms): 524 to 1,720 s each on 16 vCPUs (AMD EPYC, Intel Xeon).", "optB88-vdW single point on a slab, with a search for lower electronic states, 2 runs (125 to 161 atoms): 178 to 265 s each on 16 vCPUs (AMD EPYC).", "RPBE single point on a slab, with a search for lower electronic states, 2 runs (125 to 161 atoms): 165 to 215 s each on 16 vCPUs (AMD EPYC).", "rev-vdW-DF2 single point on a slab, with a search for lower electronic states (125 atoms): 92 s on 16 vCPUs (AMD EPYC).", "rev-vdW-DF2 force constants of an adsorbate by finite differences in the DFT code, 6 runs (161 atoms): 1,868 to 4,282 s each on 16 vCPUs (AMD EPYC, Intel Xeon)."]}